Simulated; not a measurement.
{"title": "H₂O breaking the Si–O back bond of (*NH)₂(*O)SiF, on α-cristobalite SiO₂(101) with 4.9 single silanols per nm²", "sort": "cleavage of a back bond", "process": "chemical etching, by neutral molecules or atoms in a vacuum, with no ions, light or solvent", "equation": "(*NH)₂(*O)SiF + H₂O(g) → (*NH)₂SiF(OH) + *OH", "notation": "A star marks an atom that is bound to the rest of the solid, a dot a dangling bond, and (g) one molecule or atom in the gas.", "surface": "α-cristobalite SiO₂(101) with 4.9 single silanols per nm². NH took the place of two of the O atoms that bind the reacting atom to the solid. On the reacting Si atom, F took the place of OH.", "molecules": ["H₂O, water"], "series": [{"series": "A molecule breaks one of a surface atom's bonds (the proton's relay: none; the surface: α-cristobalite SiO₂(101) with 4.9 single silanols per nm²; the site: 1; the bond: to *O (a back bond); the atom's end groups: F; the atom's bonds to the solid: 3; the atom's replaced neighbours: 2 NH)", "what_changes": "the etchant", "here": "H₂O"}, {"series": "A molecule breaks one of a surface atom's bonds (the etchant: H₂O; the proton's relay: none; the surface: α-cristobalite SiO₂(101) with 4.9 single silanols per nm²; the site: 1; the atom's end groups: F; the atom's bonds to the solid: 3; the atom's replaced neighbours: 2 NH; the kind of bond: one to the solid)", "what_changes": "the bond", "here": "to *O (a back bond)"}, {"series": "A molecule breaks one of a surface atom's bonds (the etchant: H₂O; the proton's relay: none; the surface: α-cristobalite SiO₂(101) with 4.9 single silanols per nm²; the site: 1; the atom's end groups: F; the atom's bonds to the solid: 3; the kind of bond: one to the solid)", "what_changes": "the atom's replaced neighbours, and where an atom has unlike bonds the one that breaks", "here": "2 NH, bond to *O (a back bond)"}], "method": {"slab": "The slab was cut from the bulk crystal, with two sheets of tetrahedra. Its lowest layers are held at the bulk's places, and their cut bonds are capped with H. Its top was annealed with the learned potential PET-MAD-S 1.6, and r²SCAN+rVV10 then chose among several forms. For this record DFT relaxed all but the 40 held atoms of the slab's 113 (Si₃₂N₂H₁₇O₆₁F), in a periodic cell of 12.86 by 12.86 Å at 99° (1.63 nm²) that is 22.5 Å high. The cell's sides and the held atoms' places were set beforehand, with our DFT code, another plane-wave PAW code.", "dft": "Plane-wave PAW DFT in VASP 6.6.1, with a cutoff of 500 eV, the Γ point alone, Gaussian smearing of 0.01 eV and a dipole correction. Each gas is one molecule in a box, at the same cutoff. The PAW datasets are VASP's F_GW_new, H_GW, N_GW_new, O_GW_new and Si, whose projectors are applied in real space on slabs. Structures were converged on r²SCAN+rVV10's own forces, to 0.03 eV/Å unless a doubt says otherwise, by our optimiser, in which a learned potential only chooses the next point. Each energy is then a single point from a fresh start, with its total moment held at a whole number. Where a closed shell on a slab had orbitals that polarise easily, or a narrow gap, a start with opposed moments was tried too, and a triplet if that won, if the gap was narrow or, in r²SCAN+rVV10, if one atom had filled and empty levels close together. A molecule with a small gap was tried at other total moments. Other methods began from r²SCAN+rVV10's moments, and on a slab kept an open shell's total. The lowest state is given, and that search can miss a lower one. The values in HSE06-D3(BJ), rev-vdW-DF2 and RPBE are such single points on r²SCAN+rVV10's structures, and not those methods' own minima or saddles. RPBE has no dispersion term, so can put a state that dispersion binds, as it does a large adsorbed molecule, far too high. Short launches in RPBE start each run, seed its spins, and print the charges of r²SCAN+rVV10's orbitals, which they then hold still. Their energies and forces, of which VASP can warn, aren't used. HSE06's exact exchange is on VASP's coarser grid (PRECFOCK = Fast), which by an estimate puts about 1% of such cases off by 0.02 to 0.05 eV, or over 10% of a small value.", "search": "Paths were searched with the potential PET-MAD (PET-MAD-S 1.6, learned from r²SCAN without spin), with D3(BJ) added. From 1 choice of reacting atoms it relaxed 156 poses with the bonds half made, tried to climb from 6 of them to saddles, and drove the bonds from 16 other starts, and found 21 paths, repeats included. 5 of the lowest paths were then tried in DFT. The record gives one that runs downhill from the gas if there is one, and otherwise the lowest, preferring those without side reactions. Each saddle has a negative curvature in DFT, and was followed down on both sides. A lower path, or another reaction altogether, may exist. Any barrier between the gas and the path's start wasn't searched for in DFT. Beside those counts, a second search from 23 new starts, with another learned potential, offered DFT two further paths. The path that is given came from it. The lowest product was also sought by a second search, from new starts.", "clusters": "A value “on a cluster” is the slab's in HSE06-D3(BJ), plus the named method's less HSE06-D3(BJ)'s on H9FN2O2Si2, which is cut from each structure around the reacting atoms, with H on its 5 cut bonds. A gas is its own cluster. Those runs are PySCF's, all-electron and scalar-relativistic (X2C), with density fitting and no counterpoise correction. The functionals are in x2c-TZVPPall with added diffuse functions, and the VV10 and rVV10 terms are evaluated on densities that were converged without them. CCSD(T) is on restricted Hartree–Fock orbitals in x2c-TZVPPall, with a frozen core, and without the empty natural orbitals that MP2 and HSE06 hardly fill. MP2 adds those orbitals and the step to x2c-QZVPPall with diffuse functions, without extrapolating. Whatever the cluster leaves out, such as most of a molecule's binding by dispersion, stays the hybrid's. As a test of the cut, the change from r²SCAN+rVV10 to HSE06-D3(BJ) in the barrier differs by 0.00 eV between cluster and slab, or 0% of that value. In six steps of deposition, ωB97M-V's values on a cluster lay a mean 0.07 eV (6%) from its values on the whole slab in our DFT code, mostly binding more, and 0.19 eV (25%) for one adsorption.", "zero_point_terms": "They are harmonic, from the vibrations of 11 atoms at and around the reacting bonds, with all the others held. DFT's are from central differences of 0.03 Å, which soften the turning of an X–H, so that a free H₂'s or HF's reads up to about 200i cm⁻¹. "}, "known_errors": ["Where 17 saddles from the same search were set against experiments, mostly for small molecules on silicon and metals, r²SCAN+rVV10's energy from the gas was off by 0.38 eV on average (70% of their mean size), and too low in 16. Against seven measured activation energies of eliminations from silanes, halodisilanes and germanes in the gas, r²SCAN+rVV10 with zero-point terms was off by 0.18 eV on average (8%), and missed our mark on the changes between like reactions (0.28 eV off, or about 100% of their mean size). On those molecules ωB97M-V (7%) and CCSD(T) (5%) met our marks. The highest step of one atom's removal didn't predict the measured activation energies of eight whole etches of Si and SiO₂, and missed our mark. Three of those, all by halogens or their atoms, had a stage for which no path to a stable product was found, and the other five were off by 0.8 eV on average (about 80%). These checks, and any counts of repeated searches, are from calculations in our DFT code, another code. The quickest 26 of 28 steps that were searched afresh in both codes had the same sort of outcome, though in one a search found only a part of the path. Their r²SCAN+rVV10 barriers and other energies differed by a mean 0.018 eV (under 2%), and by at most 0.05 eV but for two reaction energies (0.13 and 0.28 eV), whose searches probably found different products. The other 2 weren't compared.", "In a random 44 steps with a whole barrier, a harder search from another seed moved that by a mean 0.04 eV (3%), and lowered no highest saddle by over 0.05 eV, but in two it found only a barrier 0.3 or 0.5 eV (5 or 48%) higher. Of eight with a partial or stray path, it lowered one by 1.05 eV (75% of those barriers' mean). Of 11 with no barrier, it gave a saddle in one. ", "Energies are electronic ones, extrapolated to no smearing, with no zero-point, thermal or entropy terms and no spin–orbit coupling. They hold for this slab and coverage, and the slab's size wasn't varied for this case."], "reacting_bonds": {"mechanism_searched": "The reacting Si atom gains OH, and the O atom from which it parts gains H.", "site_and_mechanism": "directly", "bonds_to_form": ["Si81–O114", "O57–H115"], "bonds_to_break": ["O114–H115", "Si81–O57"]}, "outcome": "One saddle was found on the path.", "values": [{"quantity": "barrier", "definition": "The energy of the saddle less that of the adsorbed complex. The path itself starts 0.13 eV above the latter, and no barrier between those two was calculated.", "eV": {"r²SCAN+rVV10": 1.93, "CCSD(T) on a cluster": 2.16, "HSE06-D3(BJ)": 2.02, "rev-vdW-DF2": 1.84, "RPBE": 2.07, "ωB97M-V on a cluster": 2.05}, "agreement": "The slab's 3 methods with dispersion span 0.18 eV, or 9% of r²SCAN+rVV10's value.", "zero_point_term_to_add_eV": {"r²SCAN+rVV10": -0.08}}, {"quantity": "saddle's energy from the gas", "definition": "The energy of the saddle less that of the reactants apart. It's negative where the saddle lies below the gas's level.", "eV": {"r²SCAN+rVV10": 1.22, "CCSD(T) on a cluster": 1.51, "HSE06-D3(BJ)": 1.35, "rev-vdW-DF2": 1.18, "RPBE": 1.72, "ωB97M-V on a cluster": 1.39}, "agreement": "The slab's 3 methods with dispersion agree on the sign, and span 0.17 eV, or 14% of r²SCAN+rVV10's value. RPBE, without dispersion, has the same sign as r²SCAN+rVV10.", "zero_point_term_to_add_eV": {"r²SCAN+rVV10": 0.02}}, {"quantity": "reverse barrier", "definition": "The energy of the saddle less that of the path's end.", "eV": {"r²SCAN+rVV10": 1.09, "CCSD(T) on a cluster": 1.22, "HSE06-D3(BJ)": 1.12, "rev-vdW-DF2": 1.0, "RPBE": 1.15, "ωB97M-V on a cluster": 1.15}, "agreement": "The slab's 3 methods with dispersion span 0.12 eV, or 11% of r²SCAN+rVV10's value.", "zero_point_term_to_add_eV": {"r²SCAN+rVV10": -0.08}}, {"quantity": "adsorption energy", "definition": "The energy of the adsorbed complex less that of the reactants apart. It's negative where the gas binds, before it reacts. Only places near the reacting sites were searched.", "eV": {"r²SCAN+rVV10": -0.72, "CCSD(T) on a cluster": -0.65, "HSE06-D3(BJ)": -0.67, "rev-vdW-DF2": -0.66, "RPBE": -0.35, "ωB97M-V on a cluster": -0.66}, "agreement": "The slab's 3 methods with dispersion agree on the sign, and span 0.06 eV, or 8% of r²SCAN+rVV10's value. RPBE, without dispersion, has the same sign as r²SCAN+rVV10.", "zero_point_term_to_add_eV": {"r²SCAN+rVV10": 0.1}}, {"quantity": "reaction energy", "definition": "The energy of the path's end less that of the reactants apart. It's negative where the step releases energy. The product is the minimum in which this path ends, and may not be the lowest.", "eV": {"r²SCAN+rVV10": 0.13, "CCSD(T) on a cluster": 0.29, "HSE06-D3(BJ)": 0.23, "rev-vdW-DF2": 0.18, "RPBE": 0.57, "ωB97M-V on a cluster": 0.24}, "agreement": "The slab's 3 methods with dispersion agree on the sign, and span 0.10 eV, or 77% of r²SCAN+rVV10's value. RPBE, without dispersion, has the same sign as r²SCAN+rVV10.", "zero_point_term_to_add_eV": {"r²SCAN+rVV10": 0.1}}, {"quantity": "reaction energy to the lowest product found", "definition": "The same equation's energy, to the lowest product of a separate search over sites and conformers, which a learned potential proposed and DFT relaxed. No path to that product was calculated. This case's series take this value. Its route or site: directly. In it O57 is bonded to H115 and Si53; Si81 is bonded to F113, O114, N78 and N85; O114 is bonded to H116 and Si81; H115 is bonded to O57.", "eV": {"r²SCAN+rVV10": -0.02, "HSE06-D3(BJ)": 0.08, "rev-vdW-DF2": 0.05, "RPBE": 0.44}, "agreement": "The slab's 3 methods with dispersion lie on both sides of zero, and span 0.10 eV."}], "rate_constants": {"about": "log₁₀ of rates in s⁻¹ over one saddle at one site, by harmonic transition-state theory. Each takes its method's energies, and r²SCAN+rVV10's quantum vibrations of the atoms that the zero-point terms cover, with those under 50 cm⁻¹ raised to that. The spread is that of the methods with dispersion. It isn't the whole error, since tunnelling, other paths, anharmonic motion and the other atoms' entropy are left out. None is given where a barrier is too low for the theory, or from a molecule that the method binds by under 3kT. They haven't been checked against measurements, and aren't rates of growth or etching.", "tables": [{"of": "From the gas over the saddle. It's for a free site and an ideal gas at 1 Torr, and holds while adsorbed molecules mostly desorb again. None is given where they would mostly fill the site.", "rates": [{"celsius": 25, "log10_per_second": {"r²SCAN+rVV10": null, "CCSD(T) on a cluster": -23.4, "HSE06-D3(BJ)": -20.8, "rev-vdW-DF2": -17.9, "RPBE": -27.0, "ωB97M-V on a cluster": -21.4}}, {"celsius": 250, "log10_per_second": {"r²SCAN+rVV10": -9.8, "CCSD(T) on a cluster": -12.6, "HSE06-D3(BJ)": -11.1, "rev-vdW-DF2": -9.5, "RPBE": -14.7, "ωB97M-V on a cluster": -11.5}, "spread_in_decades": 3.1}, {"celsius": 600, "log10_per_second": {"r²SCAN+rVV10": -5.1, "CCSD(T) on a cluster": -6.7, "HSE06-D3(BJ)": -5.8, "rev-vdW-DF2": -4.9, "RPBE": -8.0, "ωB97M-V on a cluster": -6.1}, "spread_in_decades": 1.8}]}, {"of": "From the adsorbed complex over the saddle. The molecule can desorb instead, so this doesn't rank gases by how readily they react.", "rates": [{"celsius": 25, "log10_per_second": {"r²SCAN+rVV10": -19.0, "CCSD(T) on a cluster": -22.9, "HSE06-D3(BJ)": -20.5, "rev-vdW-DF2": -17.5, "RPBE": -21.4, "ωB97M-V on a cluster": -21.0}, "spread_in_decades": 5.4}, {"celsius": 250, "log10_per_second": {"r²SCAN+rVV10": -5.7, "CCSD(T) on a cluster": -8.0, "HSE06-D3(BJ)": -6.6, "rev-vdW-DF2": -4.9, "RPBE": -7.1, "ωB97M-V on a cluster": -6.9}, "spread_in_decades": 3.1}, {"celsius": 600, "log10_per_second": {"r²SCAN+rVV10": 1.3, "CCSD(T) on a cluster": 0.0, "HSE06-D3(BJ)": 0.8, "rev-vdW-DF2": 1.8, "RPBE": 0.5, "ωB97M-V on a cluster": 0.6}, "spread_in_decades": 1.8}]}, {"of": "Backwards from the path's end over the saddle.", "rates": [{"celsius": 25, "log10_per_second": {"r²SCAN+rVV10": -4.7, "CCSD(T) on a cluster": -6.9, "HSE06-D3(BJ)": -5.2, "rev-vdW-DF2": -3.2, "RPBE": -5.8, "ωB97M-V on a cluster": -5.8}, "spread_in_decades": 3.7}, {"celsius": 250, "log10_per_second": {"r²SCAN+rVV10": 2.6, "CCSD(T) on a cluster": 1.4, "HSE06-D3(BJ)": 2.3, "rev-vdW-DF2": 3.5, "RPBE": 2.0, "ωB97M-V on a cluster": 2.0}, "spread_in_decades": 2.1}, {"celsius": 600, "log10_per_second": {"r²SCAN+rVV10": 6.5, "CCSD(T) on a cluster": 5.8, "HSE06-D3(BJ)": 6.3, "rev-vdW-DF2": 7.0, "RPBE": 6.1, "ωB97M-V on a cluster": 6.1}, "spread_in_decades": 1.2}]}]}, "states": {"about": "All of these are r²SCAN+rVV10's, unless a key names another method. An atom's number is its place in the cell, and a bonded neighbour is any atom within about 1.3 times the sum of the covalent radii, which at a saddle can be a mere contact. Energies count from the surface before the step, with any arriving gas far away. An imaginary wavenumber is from DFT's curvature along a direction that the optimiser's model gave, so its size is roughly a lower limit. Stiff vibrations are the harmonic ones above 1300 cm⁻¹, of the atoms around the reacting bonds alone. A slab's gap and edges are those of the whole thin slab at its k-points, surface states and underside included, so they aren't the material's own. Where a molecule has no bound empty level, its LUMO is a state of its box. The dipole is the whole cell's, and is positive where its positive end is on top. Bader's charges are from VASP's smooth valence density, in basins that critic2 found, and in tests lay up to 0.23 e from those of our DFT code (about 6% of Si's, and 10% of H's). ", "in_order": [{"state": "the surface before the step", "is": "a minimum", "lengths_Å": {"Si81–O57": 1.62}, "stiff_vibrations_per_cm": [3494, 3522], "bonded_neighbours_Å": {"O57": "Si53 1.62, Si81 1.62", "Si81": "F113 1.60, O57 1.62, N78 1.70, N85 1.70"}, "bader_charges_e": {"O57": -1.63, "Si81": 3.19}, "gap_eV": {"r²SCAN+rVV10": 5.85, "HSE06-D3(BJ)": 6.77}, "band_edges_from_the_vacuum_eV": {"r²SCAN+rVV10": {"highest_filled": -7.32, "lowest_empty": -1.47}, "HSE06-D3(BJ)": {"highest_filled": -8.09, "lowest_empty": -1.32}}, "dipole_e_Å": 0.04, "angles_deg": {"Si81–O57–Si53": 135}}, {"state": "the arriving gas", "is": "a molecule of H₂O", "lengths_Å": {"O114–H115": 0.96}, "stiff_vibrations_per_cm": [1629, 3778, 3882], "bonded_neighbours_Å": {"O114": "H115 0.96, H116 0.96", "H115": "O114 0.96"}, "bader_charges_e": {"O114": -1.25, "H115": 0.62}, "homo_lumo_gap_eV": {"r²SCAN+rVV10": 7.19, "HSE06-D3(BJ)": 7.95}}, {"state": "the adsorbed complex", "is": "a minimum off the path, the lowest that was found with the gas whole, which may lie at another site", "energy_eV": -0.72, "lengths_Å": {"O114–H115": 0.97, "O114–H102": 1.68, "H116–F113": 1.98}, "stiff_vibrations_per_cm": [1665, 3492, 3524, 3675, 3778], "bonded_neighbours_Å": {"H102": "O98 1.00", "F113": "Si81 1.61", "O114": "H116 0.97, H115 0.97", "H115": "O114 0.97", "H116": "O114 0.97"}, "bader_charges_e": {"H102": 0.7, "F113": -0.86, "O114": -1.28, "H115": 0.64, "H116": 0.68, "sum over the atoms from the gas": 0.03}, "gap_eV": {"r²SCAN+rVV10": 5.88, "HSE06-D3(BJ)": 6.8}, "dipole_e_Å": -0.05}, {"state": "the path's start", "is": "a minimum", "energy_eV": -0.58, "lengths_Å": {"Si81–O114": 4.06, "O57–H115": 3.87, "O114–H115": 0.97, "Si81–O57": 1.62}}, {"state": "the saddle", "is": "a saddle", "energy_eV": 1.22, "lengths_Å": {"Si81–O114": 1.77, "O57–H115": 1.3, "O114–H115": 1.13, "Si81–O57": 2.07}, "angles_deg": {"H115–O114–Si81": 86, "O57–Si81–O114": 70, "O114–H115–O57": 132, "Si81–O57–H115": 70}, "imaginary_wavenumber_per_cm": 776, "stiff_vibrations_per_cm": [1333, 2030, 3478, 3490, 3524], "bonded_neighbours_Å": {"O57": "Si53 1.62, Si81 2.07", "Si81": "F113 1.64, N78 1.70, N85 1.71, O114 1.77, O57 2.07", "O114": "H116 0.98, H115 1.13, Si81 1.77", "H115": "O114 1.13"}, "bader_charges_e": {"O57": -1.53, "Si81": 3.18, "O114": -1.42, "H115": 0.66, "sum over the atoms from the gas": -0.07}, "gap_eV": {"r²SCAN+rVV10": 5.33, "HSE06-D3(BJ)": 6.18}, "dipole_e_Å": 0.16}, {"state": "the path's end", "is": "a minimum", "energy_eV": 0.13, "lengths_Å": {"Si81–O114": 1.64, "O57–H115": 0.98, "O114–H115": 1.74, "Si81–O57": 3.07}, "stiff_vibrations_per_cm": [3451, 3472, 3499, 3663], "bonded_neighbours_Å": {"O57": "H115 0.98, Si53 1.61", "Si81": "F113 1.60, O114 1.64, N78 1.68, N85 1.70", "O114": "H116 0.97, Si81 1.64", "H115": "O57 0.98"}, "bader_charges_e": {"O57": -1.49, "Si81": 3.19, "O114": -1.48, "H115": 0.68, "sum over the atoms from the gas": -0.12}, "gap_eV": {"r²SCAN+rVV10": 5.66, "HSE06-D3(BJ)": 6.52}, "dipole_e_Å": 0.21}]}, "structures": {"about": "Positions in Å of the reacting groups and the atoms that hold them, with the vacuum along +z. The minima and saddles are r²SCAN+rVV10's. The slab is periodic in its plane, so two bonded atoms may be printed a cell apart.", "the path's start": "Si53 6.30 9.90 11.31; O57 5.24 11.07 11.71; N78 3.84 13.24 12.48; Si81 5.19 12.27 12.80; N85 6.59 13.20 12.97; F113 5.02 11.56 14.24; O114 3.46 9.35 15.03; H115 2.88 9.35 14.25; H116 3.87 10.23 15.01", "the saddle": "Si53 6.27 10.02 11.31; O57 5.21 11.16 11.74; N78 3.79 13.45 12.50; Si81 5.01 12.55 13.27; N85 6.60 13.14 13.03; F113 4.89 13.08 14.81; O114 4.31 11.00 13.77; H115 4.48 10.67 12.70; H116 3.40 11.04 14.13", "the path's end": "Si53 6.27 9.88 11.24; O57 5.06 10.92 11.45; N78 3.82 13.74 12.40; Si81 4.84 13.11 13.58; N85 6.47 13.23 13.10; F113 4.62 13.94 14.93; O114 4.44 11.57 13.95; H115 4.69 10.92 12.35; H116 3.55 11.40 14.28"}, "run_times": ["relaxations with the learned potential PET-MAD and D3(BJ) (113 atoms): 74 s on 8 vCPUs (Intel Xeon).", "search for the lowest product with the learned potential PET-MAD and D3(BJ) (116 atoms): 783 s on 16 vCPUs (AMD EPYC).", "search for the step's paths with the learned potential PET-MAD and D3(BJ) (116 atoms): 2,733 s on 16 vCPUs (AMD EPYC).", "starts for a second search with the learned potential PET-MAD and D3(BJ) (116 atoms): 424 s on 8 vCPUs (AMD EPYC).", "searches for saddles and their ends with a learned potential, and not DFT (116 atoms): 221 s on one shared H100.", "single points on a second search's paths with the learned potential PET-MAD and D3(BJ) (116 atoms): 142 s on 4 vCPUs (AMD EPYC).", "first guesses at the step's saddles with the learned potential PET-MAD and D3(BJ) (116 atoms): 443 s on 16 vCPUs (AMD EPYC).", "relaxations with a learned potential, and not DFT (116 atoms): 38 s on one shared H100.", "checks of the proposed structures with the learned potential PET-MAD and D3(BJ) (116 atoms): 32 s on 8 vCPUs (AMD EPYC).", "single points of a molecule or a capped cluster in HSE06-D3(BJ), ωB97M-V, r²SCAN+rVV10, in a triple-zeta basis, in PySCF, 5 runs (3 to 16 atoms): 12 to 89 s each on 8 vCPUs (AMD EPYC).", "CCSD(T) of a molecule or a capped cluster in a triple-zeta basis, with MP2 in a quadruple-zeta one, in PySCF, 2 runs (3 to 13 atoms): 6 to 129 s each on 8 vCPUs (AMD EPYC).", "CCSD(T) of a molecule or a capped cluster in a triple-zeta basis, with MP2 in a quadruple-zeta one, in PySCF, 3 runs (16 atoms): 235 to 286 s each on 16 vCPUs (AMD EPYC, Intel Xeon)."]}